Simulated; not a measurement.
{"formula": "AlSb", "space_group": "F-43m", "property": "the gap and the moments in a hybrid functional", "method": {"name": "a hybrid functional, starting from the crystal as relaxed in r²SCAN+rVV10", "program": "dft", "settings": {"hybrid": "r2SCANh"}, "run_in": "r²SCANh", "as_run": ["The DFT code calculated the crystal as relaxed in r²SCAN+rVV10, with no atom moved, in r²SCANh, which has 10% exact exchange at every range, with the rest of exchange and correlation from r²SCAN."], "in_general": "Bands and any moments are made self-consistent in the hybrid from the ground state's magnetic order, with atoms held and without spin–orbit coupling. The less a crystal screens, the more exact exchange it needs. In our tests against 125 nonmagnetic solids' measured gaps, HSE06 was mostly nearer where PBE0 gave under 5 eV, which averaged 0.5 too wide. PBE0 was nearer above. Beyond 6.5 eV both fell short. The DFT code gives the levels and the moments, and our own scripts find the band edges among them."}, "notes": ["The DFT code calculated the crystal as relaxed in r²SCAN+rVV10, with no atom moved, in r²SCANh, which has 10% exact exchange at every range, with the rest of exchange and correlation from r²SCAN."], "structure": {"cell": {"a": 6.159}, "sites": [["Al", "4a", 0, 0, 0], ["Sb", "4c", 0.25, 0.25, 0.25]], "relaxed_in": "r²SCAN+rVV10", "starting_structure": "a measured one from the Crystallography Open Database"}, "values": {"band_gap_by_r²SCANh_in_eV": 1.9}, "notes_on_the_results": {"notes": ["Band gap (r²SCANh): 1.90 eV, indirect, from Γ to a point near k = (0.89, 0, 0). The least direct gap is 2.55 eV, at Γ. r²SCAN+rVV10's own gap is 1.44 eV, and its least direct gap is 2.09 eV. Here k is in the reciprocal axes of the conventional cell."]}, "run_times": {"this_calculation": ["r²SCANh single point with band energies (2 atoms, 6×6×6 k-mesh, bands at 3 k-points): 29 s on 16 vCPUs (Intel Xeon)."]}}